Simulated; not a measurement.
{"formula": "CsSnMoF6", "space_group": "Imma", "property": "altermagnetism and spin splitting", "method": {"name": "r²SCAN+U (U = 2.7 eV on Mo)", "program": "dft", "known_error": "Its classing of a given order agreed with a second analysis for all 137 antiferromagnets in our tests, so it is as sure as the calculated order and structure."}, "notes": ["The values leave out spin–orbit coupling.", "The remaining notes are on the crystal's structure and ground state.", "The gap in r²SCAN+U may be too narrow, but a U on Mo or W can also open a gap in a crystal that is really a metal.", "r²SCAN+U can choose the wrong magnetic order, or give one to a crystal that really has none."], "caution": "Some of these results are doubtful; see the notes after them.", "structure": {"cell": {"a": 8.08, "b": 7.815, "c": 10.868}, "sites": [["Cs", "4e", 0, 0.25, 0.6508], ["Sn", "4c", 0.25, 0.25, 0.25], ["Mo", "4a", 0, 0, 0], ["F", "4e", 0, 0.25, 0.3553], ["F", "4e", 0, 0.25, 1.0614], ["F", "16j", 0.1787, -0.0211, 0.1333]], "relaxed_in": "r²SCAN+U (U = 2.7 eV on Mo)", "starting_structure": "a calculated one from the Alexandria database"}, "values": {"is_altermagnet": false, "largest_spin_moment_within_a_sphere_μB": 1.72, "best_other_order_less_best_altermagnet_meV_per_magnetic_atom": -0.4}, "ground_state": {"method": "r²SCAN+U", "program": "dft", "energy_above_hull_meV_per_atom": 58, "magnetic_order": "antiferromagnetic"}, "notes_on_the_results": {"notes": ["In the calculated order, spins are opposed in all of the Mo–Mo pairs at 3.91 Å. The real crystal's pattern can be another.", "It isn't an altermagnet, since a translation takes one spin's atoms to the other's, which makes the two spins' bands the same at every k-point. Of the orders that were searched, the best altermagnet lies within 0.5 meV per Mo of it, which is too close to rank. That compares the best order of each sort on the structure and k-points of the search's rougher runs, and so leaves out what each gains by relaxing.", "The remaining notes are on the crystal's structure and ground state.", "The crystal's relaxation moved far from the starting structure."]}}